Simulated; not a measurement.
{"formula": "C12H8Br2CuN2O5", "space_group": "P-1", "property": "orbital make-up of the electronic states", "method": {"name": "r²SCAN+rVV10, with Löwdin's projections of the states", "program": "our DFT code", "known_error": "In our tests on 61 crystals, our DFT code and VASP agreed within 0.05 eV on a centre and 1 point on a share nine times in ten, but another choice of orbitals often changes a share by 10 to 60% of itself, and typically moves a centre by 0.1 eV, or by 0.3 for an early metal's d and 0.7 for a metal's p."}, "notes": ["Our DFT code projects the states on free atoms' orbitals, made orthogonal by Löwdin's method, and our own script averages over energy, so counts and shares are approximate.", "A shell's centre is the mean energy of the middle 80% of its filled states, over all its element's atoms, and its marks are the means around their 10% and 90% points. Its count includes its share of the bonds, so a formally empty shell has one too.", "Energies are from the valence-band top, and states are counted down to −12 eV. A shell may have gaps between its marks, so its centre is a mean and needn't be a level. Weight in a distant band can pull a mark far out, and the centre too.", "The shares of the highest filled and the lowest empty state are means over any states that are degenerate with them. Those within 0.3 eV can differ, since a flatter band nearby can outweigh that state.", "The rest of the states lies in shells that aren't named, such as most elements' outer s, or in no orbital, as between the atoms. Most metals' empty p shells aren't projected on, so their neighbours' counts and shares take in part of that weight.", "These states are calculated without spin–orbit coupling, which would split Br 4p.", "The remaining notes are on the crystal's structure and ground state.", "r²SCAN binds monovalent Cu in oxides too weakly against divalent Cu and the metal, by about 0.1 eV for each Cu atom in our test against measurement. So it makes Cu₂O unstable against CuO and Cu, though the real one is stable.", "Without a U, the gap in r²SCAN+rVV10 of a compound with moments on an open d shell can be several times too narrow.", "r²SCAN+rVV10 can choose the wrong magnetic order, or give one to a crystal that really has none."], "caution": "Some of these results are doubtful; see the notes after them.", "values": {"filled_shells": {"N 2p": {"electrons_per_atom": 3.6, "centre_eV": -5.35, "lower_mark_eV": -10.3, "upper_mark_eV": -1.8}, "H 1s": {"electrons_per_atom": 0.6, "centre_eV": -6.36, "lower_mark_eV": -10.2, "upper_mark_eV": -3.7}, "Cu 3d": {"electrons_per_atom": 9.2, "centre_eV": -1.99, "lower_mark_eV": -4.4, "upper_mark_eV": -0.3}, "C 2p": {"electrons_per_atom": 2.6, "centre_eV": -5.5, "lower_mark_eV": -10.3, "upper_mark_eV": -1.7}, "O 2p": {"electrons_per_atom": 4.8, "centre_eV": -3.56, "lower_mark_eV": -7.6, "upper_mark_eV": -0.8}, "Br 4p": {"electrons_per_atom": 5.0, "centre_eV": -2.74, "lower_mark_eV": -6.1, "upper_mark_eV": -1.1}}, "shares_within_0.3_eV_of_the_valence_band_top_percent": {"Cu 3d": 44, "O 2p": 41, "N 2p": 7, "C 2p": 3, "Br 4p": 1, "the rest": 5}, "shares_within_0.3_eV_of_the_conduction_band_bottom_percent": {"Cu 3d": 61, "O 2p": 19, "N 2p": 8, "C 2p": 2, "Br 4p": 1, "the rest": 8}, "shares_of_the_highest_filled_state_percent": {"Cu 3d": 56, "O 2p": 33, "N 2p": 4, "C 2p": 3, "Br 4p": 1, "the rest": 3}, "shares_of_the_lowest_empty_state_percent": {"Cu 3d": 62, "O 2p": 18, "N 2p": 8, "C 2p": 3, "Br 4p": 1, "H 1s": 1, "the rest": 7}}, "structure": {"cell": {"a": 6.765, "b": 8.934, "c": 11.436, "alpha": 87.28, "beta": 84.48, "gamma": 76}, "sites": [["N", "2i", 0.1168, 0.3037, 0.3347], ["N", "2i", 0.2585, 0.0631, 0.1259], ["H", "2i", 0.1068, 0.7938, 0.4079], ["H", "2i", 0.1521, 0.4727, 0.8981], ["H", "2i", 0.1506, 0.3254, 0.668], ["H", "2i", 0.2675, 0.5385, 0.7855], ["H", "2i", 0.2479, 0.8871, 0.874], ["H", "2i", 0.3761, 0.6522, 0.0007], ["H", "2i", 0.3877, 0.4317, 0.5227], ["H", "2i", 0.4448, 0.6929, 0.207], ["Cu", "2i", 0.133, 0.2984, 0.1616], ["C", "2i", -0.0055, 0.2459, 0.4123], ["C", "2i", -0.0026, 0.2545, 0.533], ["C", "2i", 0.1409, 0.3219, 0.574], ["C", "2i", 0.1668, 0.185, 0.9386], ["C", "2i", 0.232, 0.0409, 0.0128], ["C", "2i", 0.255, 0.3708, 0.3749], ["C", "2i", 0.2728, 0.8962, 0.9651], ["C", "2i", 0.2728, 0.3799, 0.4935], ["C", "2i", 0.3367, 0.9385, 0.1893], ["C", "2i", 0.3447, 0.7671, 0.0353], ["C", "2i", 0.3809, 0.7886, 0.1497], ["C", "2i", 0.3918, 0.4295, 0.2812], ["O", "2i", 0.1531, 0.5647, 0.8476], ["O", "2i", 0.1451, 0.3125, 0.9929], ["O", "2i", 0.1455, 0.1761, 0.8342], ["O", "2i", 0.3605, 0.4127, 0.176], ["O", "2i", 0.4745, 0.5104, 0.6862], ["Br", "2i", 0.1761, 0.8662, 0.6466], ["Br", "2i", 0.4069, 0.9626, 0.343]], "relaxed_in": "r²SCAN+rVV10", "starting_structure": "a measured one from the Crystallography Open Database"}, "ground_state": {"method": "r²SCAN+rVV10", "program": "our DFT code", "energy_above_hull_meV_per_atom": 265, "magnetic_order": "antiferromagnetic", "kind_of_order_is_decided_in_this_method": false}, "notes_on_the_results": {"notes": ["What a shell has below the lowest energy that is counted, as in the 2s bands of N, O and F, is left out, so its count can be short. That limit may run through a band here, so the marks and centres of N 2p, H 1s and C 2p may depend on it.", "The remaining notes are on the crystal's structure and ground state.", "Its volume ends 5% smaller than in the measured structure from which it began. The calculation leaves out thermal and zero-point expansion.", "The magnetic order is undecided, since the lowest states are too close to rank with confidence.", "The gap depends on the order: in r²SCAN+rVV10 and on the same k-points, another state, with a net moment of 1.0 μB per formula unit, has a gap that is 0.06 eV narrower."]}, "run_times": {"this_property": ["Our DFT code, r²SCAN+rVV10 single point with density of states (60 atoms, 36 k-points, 315-point k-mesh for the density of states, spin-polarised): 10 min on 16 vCPUs (AMD EPYC)."]}}